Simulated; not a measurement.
{"formula": "Sr4AgIn12", "space_group": "Im-3m", "property": "Bader charges", "method": {"name": "r²SCAN, with Bader's analysis of the density", "program": "our DFT code", "known_error": "In our tests on over 100 crystals, our DFT code's and VASP's mean charges of an element differed by 0.01 e in the median, and by about 0.3 e at most, in perchlorates, where our DFT code's match a calculation with all the electrons."}, "notes": ["A Bader charge is not an oxidation state: in a salt it's usually smaller, and in an alloy it also counts how the atoms share the space.", "Our own script averages the atoms' charges, and gives any maximum of the density on a bond between two like atoms of a non-metal or metalloid to those atoms.", "Electrons between the atoms, as in an electride, count as an atom's unless the density has a maximum there."], "values": {"mean_charges_e": {"Sr": 1.3, "Ag": -0.52, "In": -0.39}, "mean_basin_volumes_Å3": {"Sr": 20.1, "Ag": 24.9, "In": 30.3}}, "structure": {"cell": {"a": 9.788}, "sites": [["Sr", "8c", 0.25, 0.25, 0.25], ["Ag", "2a", 0, 0, 0], ["In", "12d", 0.25, 0, 0.5], ["In", "12e", 0.294, 0, 0]], "relaxed_in": "r²SCAN", "starting_structure": "a calculated one from the Alexandria database"}, "ground_state": {"method": "r²SCAN", "program": "our DFT code", "energy_above_hull_meV_per_atom": 66, "magnetic_order": "none"}, "run_times": {"this_property": ["Our DFT code, r²SCAN single point with Bader charges (17 atoms, 6×6×6 k-mesh): 37 s on 4 vCPUs (AMD EPYC)."]}}